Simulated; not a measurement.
{"formula": "Au5Zn5Al2", "space_group": "R-3m", "property": "orbital make-up of the electronic states", "method": {"name": "r²SCAN, with Löwdin's projections of the states", "program": "our DFT code", "known_error": "In our tests on 61 crystals, our DFT code and VASP agreed within 0.05 eV on a centre and 1 point on a share nine times in ten, but another choice of orbitals often changes a share by 10 to 60% of itself, and typically moves a centre by 0.1 eV, or by 0.3 for an early metal's d and 0.7 for a metal's p."}, "notes": ["Our DFT code projects the states on free atoms' orbitals, made orthogonal by Löwdin's method, and our own script averages over energy, so counts and shares are approximate.", "A shell's centre is the mean energy of the middle 80% of its filled states, over all its element's atoms, and its marks are the means around their 10% and 90% points. Its count includes its share of the bonds, so a formally empty shell has one too.", "In our tests against measurement (in arXiv:1505.05245 and arXiv:2007.11150), r²SCAN put the d states of Zn and Cd 1.6 to 3.2 eV too high.", "Energies are from the Fermi level, and states are counted down to −12 eV, or −17 for Zn 3d and Al 3p. A shell may have gaps between its marks, so its centre is a mean and needn't be a level. Weight in a distant band can pull a mark far out, and the centre too.", "Densities of states are of both spins, and are converged to about 5%, except beside narrow peaks and in dips. Those at the Fermi level are averaged over about 0.1 eV, so beside a steep edge they take in its tail.", "These states are calculated without spin–orbit coupling, which would split Au 5d."], "caution": "Some of these results are doubtful; see the notes after them.", "values": {"filled_shells": {"Au 5d": {"electrons_per_atom": 9.7, "centre_eV": -5.41, "lower_mark_eV": -7.3, "upper_mark_eV": -4.0}, "Zn 3d": {"electrons_per_atom": 10.0, "centre_eV": -7.85, "lower_mark_eV": -8.3, "upper_mark_eV": -6.8}, "Al 3p": {"electrons_per_atom": 3.0, "centre_eV": -4.02, "lower_mark_eV": -8.2, "upper_mark_eV": -0.8}}, "states_at_the_fermi_level_per_eV_per_atom": 0.23, "mean_states_per_eV_per_atom_in_ranges_from_the_fermi_level": {"−1.5 to 0 eV": 0.27, "−0.3 to 0 eV": 0.24, "0 to 0.3 eV": 0.23, "0 to 1.5 eV": 0.25}, "shares_at_the_fermi_level_percent": {"Al 3p": 24, "Au 5d": 10, "Zn 3d": 1, "the rest": 65}, "states_at_the_fermi_level_per_eV_per_atom_of_its_element": {"Au 5d": 0.055, "Zn 3d": 0.005, "Al 3p": 0.33}}, "structure": {"cell": {"a": 4.356, "c": 36.077}, "sites": [["Au", "3a", 0, 0, 0], ["Au", "6c", 0, 0, 0.1433], ["Au", "6c", 0, 0, 0.3877], ["Zn", "3b", 0, 0, 0.5], ["Zn", "6c", 0, 0, 0.2209], ["Zn", "6c", 0, 0, 0.3039], ["Al", "6c", 0, 0, 0.0743]], "relaxed_in": "r²SCAN", "starting_structure": "a calculated one from the Alexandria database"}, "ground_state": {"method": "r²SCAN", "program": "our DFT code", "energy_above_hull_meV_per_atom": 84, "magnetic_order": "none"}, "notes_on_the_results": {"notes": ["Within 1.5 eV of the Fermi level the density of states, per eV and atom and averaged over about 0.1 eV, is highest (0.33) at +1.35 eV. Within 1.5 eV of the Fermi level it is lowest (0.21) at +0.40 eV.", "The rest of the states lies in shells that aren't named, such as most elements' outer s, or in no orbital, as between the atoms. At the Fermi level it is so large that the named shells are a poor description. Most metals' empty p shells aren't projected on, so their neighbours' counts and shares take in part of that weight.", "The remaining notes are on the crystal's structure and ground state.", "The crystal's relaxation began in space group C2/m with 12 atoms in the primitive cell, and ended within 0.03 Å of the higher symmetry of space group R-3m."]}, "run_times": {"this_property": ["Our DFT code, r²SCAN single point with density of states (12 atoms, 300 k-points, 1,944-point k-mesh for the density of states): 49 s on 16 vCPUs (AMD EPYC)."]}}